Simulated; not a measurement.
{"material": "amorphous Si₅₈B₃₂P₁₀ oxide", "nominal_atomic_percent": {"B": 11.07, "O": 65.4, "P": 3.46, "Si": 20.07}, "how_its_cells_were_made": "The learned potential PET-MAD-S 1.6 cooled 6 melts of about 99 atoms (starting temperature 3900 to 4500 K) at 110 to 120 K/ps, with its pressure corrected to DFT's, to 45% of their starting temperature, and then to 300 K in a few ps. VASP, in r²SCAN+rVV10 without spin, then relaxed each glass's atoms and volume at 0 K. Springs kept the hot anions from pairing. So fast a quench leaves more disorder than a real glass has, and the composition may really crystallise or unmix.", "cell": "Number 4 of 6. One cell's values scatter about the glass's.", "atoms_in_the_cell": {"B": 11, "O": 64, "P": 3, "Si": 20}, "structure": {"method": "A learned potential's quench, last relaxed in r²SCAN+rVV10 by our DFT code.", "cubic_cell_side_angstrom": 10.875, "positions_angstrom": {"B": [[4.79, 5.96, 6.87], [8.97, 5.16, 6.02], [1.57, 1.19, 10.38], [10.66, 7.22, 9.41], [3.71, 6.11, 3.19], [7.95, 8.29, 8.45], [1.45, 9.07, 6.34], [4.58, 5.05, 1.17], [10.06, 0.44, 1.57], [6.81, 9.61, 10.09], [2.13, 5.56, 10.07]], "O": [[6.88, 10.11, 2.92], [7.51, 3.33, 1.35], [1.35, 2.47, 10.73], [9.79, 6.21, 5.79], [1.46, 5.68, 6.24], [3.45, 0.67, 5.63], [6.5, 3.1, 3.76], [4.0, 5.07, 6.21], [10.26, 3.4, 9.28], [0.2, 7.68, 1.89], [4.94, 3.89, 1.82], [0.27, 0.98, 2.2], [4.93, 5.27, 10.75], [0.97, 5.1, 10.63], [8.16, 4.7, 5.03], [8.5, 10.1, 5.09], [4.64, 6.95, 3.72], [9.03, 8.52, 3.09], [4.39, 9.61, 7.22], [7.34, 6.69, 0.39], [10.15, 3.67, 1.04], [4.43, 0.67, 8.95], [0.89, 0.5, 9.44], [7.36, 0.18, 7.26], [0.32, 9.67, 3.52], [9.08, 2.83, 3.37], [1.25, 1.07, 4.7], [9.63, 6.82, 10.24], [5.78, 1.41, 1.87], [4.88, 9.35, 4.77], [6.98, 7.95, 4.47], [4.9, 3.2, 9.17], [9.89, 10.74, 7.45], [2.59, 10.78, 2.71], [7.71, 6.96, 8.7], [2.75, 5.49, 3.92], [0.43, 8.18, 6.23], [1.48, 10.0, 7.33], [4.52, 10.12, 1.36], [5.31, 7.08, 6.28], [9.99, 9.95, 1.36], [6.9, 10.37, 0.34], [8.32, 8.62, 7.2], [7.93, 2.5, 8.39], [3.12, 2.37, 7.37], [7.96, 9.21, 9.47], [9.06, 1.26, 1.2], [2.62, 0.58, 0.28], [2.49, 9.03, 5.47], [0.01, 6.57, 8.24], [2.85, 4.76, 9.26], [2.25, 3.3, 5.24], [5.12, 5.71, 8.18], [2.3, 9.06, 0.92], [0.88, 1.64, 7.0], [5.62, 9.27, 9.53], [8.13, 4.81, 9.73], [0.55, 8.29, 9.81], [8.03, 2.18, 5.74], [5.7, 2.09, 7.0], [3.04, 9.26, 9.41], [9.02, 4.56, 7.24], [2.59, 6.82, 10.33], [3.79, 5.93, 1.83]], "P": [[10.39, 8.84, 2.43], [8.13, 6.34, 10.1], [3.02, 10.37, 1.3]], "Si": [[6.17, 2.95, 2.18], [1.1, 0.24, 3.4], [4.49, 2.06, 8.09], [4.37, 9.94, 8.78], [0.24, 3.66, 10.62], [3.79, 10.0, 5.77], [0.52, 0.33, 7.83], [6.08, 10.73, 1.66], [7.81, 9.2, 3.92], [7.94, 3.2, 4.49], [8.84, 3.81, 8.64], [2.22, 1.83, 6.0], [5.41, 7.8, 4.83], [8.99, 2.81, 1.75], [2.6, 4.85, 5.41], [0.23, 6.64, 6.62], [8.59, 10.15, 6.72], [2.09, 8.33, 10.3], [7.25, 1.78, 7.1], [4.48, 4.74, 9.31]]}}, "density": {"method": "The volume that VASP's r²SCAN+rVV10 gave after the learned potential's quench.", "known_error": "It was 4% from the measured density (root mean square) in 45 oxide glasses and dense films.", "g_per_cm3": 2.32}, "thermal_conductivity": {"method": "Calculated by the harmonic theory of Allen and Feldman, in r²SCAN+rVV10 without spin, by our plane-wave PAW DFT code. That relaxed the cell's atoms again at its volume, to 0.003 eV/Å, and found its force constants by perturbation theory, at 500 eV and Γ. They were interpolated to 4×4×4 wavevectors, with the long-ranged forces of the Born charges. A mode's diffusivity sums its couplings to the others by the heat flux, and we gave that sum's delta function a Gaussian's standard deviation of 1.7 meV, which is four spacings of the lower half of the modes. The modes have Bose–Einstein statistics, and the structure is frozen at every temperature. Anharmonicity, the long free paths of sound waves, any electrons' heat and a film's interfaces are left out.", "known_error": "It usually reads low, and it failed its check on films. For about 55 bulk oxide glasses at room temperature, it gave a median 0.8 of the measured value, and 0.65 to 1.1 for eight in ten. About a quarter of those were measured as diffusivities, which we multiplied by our own heat capacities. For 19 oxide and nitride films the median was 0.8 too, but that range was 0.5 to 1.6, and it predicted the changes between one laboratory's films no better than assuming none. In–Zn and In–Ga–Zn oxides read 0.45 to 0.75, and no oxide of Hf or Zr could be checked. Other temperatures are nearly unchecked, and the cold values can be much lower still, as Si₃N₄'s was at 100 K.", "at_300_k_w_per_m_k": 0.805, "along_x_y_and_z_at_300_k_w_per_m_k": [0.793, 0.808, 0.816], "by_temperature_w_per_m_k": {"100 K": 0.395, "150 K": 0.547, "200 K": 0.658, "250 K": 0.741, "300 K": 0.805, "400 K": 0.897, "500 K": 0.958, "600 K": 1.0}}, "dielectric_response": {"method": "Perturbation theory in r²SCAN+rVV10 by our DFT code, on a shifted 2×2×2 mesh, with the ions' part from the harmonic modes at Γ. One soft mode can dominate that part in a cell.", "known_error": "These weren't themselves checked against measurements. In 356 oxide cells both constants were a median 2% above those of a method in VASP, whose static constant erred by about 25% against measured oxides. That one was 1.6 to 1.8 times too high for five of nine films with much La or Zr, and only 0.4 to 0.6 of the four highest measured constants, those of Nb₂O₅, SrTa₂O₆, LaLuO₃ and a bismuth borate.", "electronic_dielectric_constant": 2.27, "static_dielectric_constant": 4.03, "mean_born_charges_e": {"B": 2.25, "O": -1.59, "P": 3.48, "Si": 3.32}}, "run_times": ["r²SCAN+rVV10 relaxation, perturbation theory with a field and Allen–Feldman sums in our DFT code (98 atoms): 407 s on 16 vCPUs (AMD EPYC)."]}